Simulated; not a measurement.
{"formula": "LaPuO2Br2", "space_group": "P4mm", "property": "refractive index and optical absorption", "method": {"name": "r²SCAN+rVV10 by independent particles, moved to HSE06's gap, without excitons, local fields, phonons or spin–orbit coupling", "program": "dft", "known_error": "We have no test on magnets, and in our tests on 54 other crystals with direct gaps over 1.2 eV, it missed the refractive index measured below the gap by 3% on average."}, "notes": ["Spin–orbit coupling, which is left out, splits a partly filled f shell, and may change the gap and this spectrum markedly.", "The onsets share the error of HSE06's gap. We have no test on such magnets, and in our tests on four magnetic dioxides of actinides HSE06 missed the measured gap by 0.3 eV on average.", "The remaining notes are on the crystal's structure and ground state.", "A partly filled 5f shell has several states in r²SCAN, and a calculation can end in one that is up to 0.1 eV per atom above the lowest, with another gap and another ranking of the magnetic orders.", "r²SCAN puts the filled 5f levels of plutonium too high and the empty ones too low, so the real gap may be much wider than r²SCAN's, as it was by 1.5 to 2 eV in our tests of three dioxides.", "r²SCAN+rVV10 can choose the wrong magnetic order, or give one to a crystal that really has none."], "caution": "Some of these results are doubtful; see the notes after them.", "structure": {"cell": {"a": 4.077, "c": 7.465}, "sites": [["La", "1a", 0, 0, 0], ["Pu", "1b", 0.5, 0.5, 0.3215], ["O", "2c", 0.5, 0, 0.1653], ["Br", "1a", 0, 0, 0.5208], ["Br", "1b", 0.5, 0.5, 0.7992]], "relaxed_in": "r²SCAN+rVV10", "starting_structure": "a calculated one from the Open Quantum Materials Database"}, "values": {"refractive_index_at_long_wavelengths": 2.04, "electronic_permittivity": 4.17, "refractive_index_at_589_nm": 2.09, "refractive_index_at_589_nm_by_polarisation": {"across c": 2.12, "along c": 2.05}, "birefringence_at_long_wavelengths": 0.071, "birefringence_at_589_nm": 0.094, "abbe_number": null, "onset_of_direct_absorption_at_1_per_μm_eV": 2.71, "onset_above_band_gap_eV": 0.06, "onset_of_direct_absorption_at_10_per_μm_eV": 5.75, "direct_absorption_at_589_nm_per_μm": 0, "efficiency_of_an_ideal_solar_cell_0.5_μm_thick_by_direct_absorption_percent": 7.6}, "ground_state": {"method": "r²SCAN+rVV10", "program": "dft", "energy_above_hull_meV_per_atom": 4, "magnetic_order": "ferromagnetic", "kind_of_order_is_decided_in_this_method": false}, "notes_on_the_results": {"notes": ["Every transition is moved up by 2.42 eV, which makes the least direct gap 2.68 eV, as in HSE06. The band gap in HSE06 is 2.65 eV, and without phonons nothing is absorbed between the two. The calculated cell, of 24 atoms, is nearly 4 copies of a smaller one, whose bands it folds together, so the least direct gap here may be an indirect gap of that smaller cell.", "The transition across r²SCAN+rVV10's least direct gap is forbidden or nearly so: its Kane energy 2|p|²/m is under 0.01 eV. No transition at that point up to 3.0 eV higher has a mean Kane energy of 1 eV.", "Some polarisation reaches 1 per μm at 2.68 eV, and at 2.94 eV all of them do, a spread of 0.26 eV. By axis, it is first reached at 2.69 eV across c and 2.94 eV along c.", "Up to 10 eV, the mean ε₂, smoothed by 0.1 eV, has peaks of 0.52 at 3.5 eV and 1.5 at 6.4 eV.", "The mean index rises by 0.0570 from 656 to 486 nm, for an Abbe number of 19.2, which doesn't count, since the crystal absorbs at or near those wavelengths.", "Sunlight (AM1.5G) offers 4.5 mA/cm² above the band gap of 2.65 eV, of which a film 500 nm thick on a mirror, with no reflection at its front, absorbs 3.5. With only the radiative loss of a perfect absorber with that gap, a film's efficiency would be 7.6%. That is as uncertain as the absorption near the edge.", "The shift exceeds the gap that it corrects, so the strength of the absorption near the edge is uncertain. Where that absorption is strong, the index is uncertain too, even at long wavelengths. In a magnet one shift for all transitions is crude, and those within an ion's own shell, which colour many such crystals, are missing. Its magnetic order, with its orbitals, has less symmetry than the given structure, and so adds to any difference between polarisations. Domains, or warmth, would average that part out. With Pu, spin–orbit coupling could lower the edge by anything from almost nothing to about 1.2 eV, and no value from this spectrum is corrected for that. If p, d or f levels of Pu form a band edge, spin–orbit coupling mixes them, which can brighten a weak or forbidden transition, though not one that parity forbids, and can shrink the spread between polarisations. r²SCAN+rVV10 misplaces the f levels of La and Pu, so the transitions from or to them are unreliable.", "The order of its spins splits polarisations that the given structure makes alike, so the spread of the onsets is unsure, and the birefringence may owe something to that order.", "The remaining notes are on the crystal's structure and ground state.", "The crystal's strongest bonds, judged by their lengths, formed layers before its relaxation, and now form a three-dimensional network.", "The ground state's moments on plutonium are the spins alone, without the orbital moments that spin–orbit coupling brings. The real moments on plutonium, and their order, may be quite different, or they may vanish.", "The magnetic order is undecided, since an order that lay near or below parallel spins in rougher runs has no final run on this structure.", "A distortion to a lower symmetry shifts atoms by up to 0.02 Å, which is averaged out in the structure that is given."]}, "run_times": {"this_property": ["HSE06 single point with band energies, 2 runs (24 atoms, 18 k-points, bands at 7 k-points, spin-polarised): 28 to 51 min each on 16 vCPUs.", "PBEsol+U single point, 2 runs (24 atoms, 6 k-points, spin-polarised): 56 s to 11 min each on 4 vCPUs (Intel Xeon).", "PBEsol+U search for the lowest filling of the orbitals (24 atoms, 6 k-points, spin-polarised, light settings): 2.2 min on 4 vCPUs (Intel Xeon).", "r²SCAN+rVV10 single point with independent-particle optics, 2 runs (24 atoms, 80 k-points, spin-polarised): 3.9 min (1 k-point for the optics, 126 empty bands) and 36 min (191 empty bands, k·p interpolation between the k-points) on 16 vCPUs (AMD EPYC).", "Together these used 33 vCPU-hours."]}}